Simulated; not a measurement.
{"formula": "Sn3Se4", "space_group": "C2/m", "property": "plasma frequency and Fermi velocity", "method": {"name": "r²SCAN+rVV10", "program": "The DFT code and BoltzTraP2 26.3.1", "known_error": "In our tests on 28 metals, its plasma frequencies missed the measured ones by 13% in the median and were mostly too high, most of all in the magnets Fe and FeSn, at 1.7 and 2.6 times the measured."}, "notes": ["BoltzTraP2 interpolated the bands from 783 irreducible k-points. The sums over the Fermi surface are at 300 K, without spin–orbit coupling. The plasma frequency is Drude's, unscreened. All electrons are taken to have one mean free path λ, which isn't calculated. Correlations that make electrons heavier are left out."], "caution": "The crystal's structure or ground state is in some doubt; see the notes after the results.", "structure": {"cell": {"a": 15.447, "b": 3.996, "c": 6.934, "beta": 115.95}, "sites": [["Sn", "2a", 0, 0, 0], ["Sn", "4i", 0.2639, 0, 0.2762], ["Se", "4i", 0.125, 0, 0.4535], ["Se", "4i", 0.3735, 0, 0.0292]], "relaxed_in": "r²SCAN+rVV10", "starting_structure": "a calculated one from the Alexandria database"}, "values": {"plasma_frequency_eV": 2.91, "rms_fermi_velocity_1e5_m_per_s": 4.98, "resistivity_times_mean_free_path_1e-16_ohm_m2": 30.7, "lowest_plasma_frequency_eV": 2.51, "highest_plasma_frequency_eV": 3.3, "resistivity_times_mean_free_path_along_best_axis_1e-16_ohm_m2": 25.8, "resistivity_times_mean_free_path_along_worst_axis_1e-16_ohm_m2": 35.1}, "ground_state": {"method": "r²SCAN+rVV10", "program": "dft", "energy_above_hull_meV_per_atom": 67, "magnetic_order": "none"}, "notes_on_the_results": {"notes": ["The plasma frequency is 3.30 eV at 13° from a, 2.85 along b and 2.51 at 13° from the normal to the ab plane, with a root mean square of 2.91.", "The resistivity times λ is 25.8 × 10⁻¹⁶ Ω m² at 11° from the normal to the bc plane, 33.0 along b and 35.1 at 11° from c, with a harmonic mean of 30.7.", "The remaining notes are on the crystal's structure and ground state.", "Another structure of this formula, one from Alexandria in space group R-3m, lies 27 meV per atom below the crystal."]}, "run_times": {"this_property": ["r²SCAN+rVV10 single point with band energies, 5 runs (7 atoms, 240 k-points): from 8 s (bands at 112 k-points) to 14 s (bands at 783 k-points) on 16 vCPUs (AMD EPYC), summing to 52 s.", "BoltzTraP2, band interpolation and Boltzmann transport, 3 runs (7 atoms, 3 bands): from 3 s (112 irreducible k-points) to 5 s (783 irreducible k-points) on 4 vCPUs (Intel Xeon), summing to 11 s.", "Together these used 15 vCPU-minutes."]}}